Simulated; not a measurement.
{"formula": "Ba2GaGeN", "space_group": "P2_1/m", "property": "point defect", "of": {"defect": "O on N's site"}, "method": {"name": "HSE06 supercell at one k-point, with the atoms held where r²SCAN+rVV10 left them after a search in PBEsol, and corrected for its size", "program": "VASP 6.6.1, with our DFT code for the band gap and the permittivities, and pydefect 0.10.1 for the correction", "known_error": "Twenty donors' levels were 0.13 eV from measured ones on average, but the eight deeper than 0.1 eV were 0.3 off and the worst 1.2; those tests had no host whose gap r²SCAN closes."}, "notes": ["Charges from +1 to −1 were calculated, in a supercell of 50 atoms whose images lie 10.6 Å apart. There, at one mean-value k-point, away from Γ, VASP relaxed nine defect structures with PBEsol, and then, with r²SCAN+rVV10, the best at each charge that the defect held. A relaxation stops, often at its first step in the second functional, once it is predicted to gain under 4 meV more in the first or 8 meV in the second, and that gain is counted. One that runs out of steps may have up to 50 meV left. The size correction (after Kumagai and Oba) uses a static permittivity of 16 to 39 by axis, from our DFT code's perturbation theory with r²SCAN. That functional gives this crystal a direct gap of only 0.51 eV, so the permittivity is a rough one, from a coarse k-mesh that avoids the points of high symmetry.", "Only the nearest neighbours are listed, so longer bonds may be left out.", "A shallow level's depth isn't the hybrid's own, since the model takes its mass and permittivity from the study in r²SCAN."], "caution": "Some of these results are doubtful; see the notes after them.", "structure": {"cell": {"a": 7.246, "b": 4.184, "c": 9.265, "beta": 108.86}, "sites": [["Ba", "2e", 0.1887, 0.25, 0.3819], ["Ba", "2e", 0.2033, 0.25, 0.9609], ["Ga", "2e", 0.5398, 0.25, 0.754], ["Ge", "2e", 0.6575, 0.25, 0.297], ["N", "2e", 0.8146, 0.25, 0.8281]], "relaxed_in": "r²SCAN+rVV10", "starting_structure": "a measured one from the Crystallography Open Database"}, "values": {"host_band_gap_eV": 0.38, "stable_charges": [1, 0], "transition_levels": [{"charges": "+1/0", "above_valence_band_eV": 0.38, "below_conduction_band_eV": 0.0, "kind": "shallow donor"}]}, "ground_state": {"method": "r²SCAN+rVV10", "program": "our DFT code", "energy_above_hull_meV_per_atom": 0, "magnetic_order": "none"}, "notes_on_the_results": {"notes": ["VASP then ran HSE06 on two of the defect's structures and on the perfect cell, with the atoms held. Those are the states that were stable in r²SCAN or might become so, and the hybrid hasn't tested any other charge. The valence-band top is the perfect cell's highest level, moved by r²SCAN's step from its k-point to the true top, and the gap of 0.4 eV is HSE06's by our DFT code.", "As the Fermi level rises through the gap, the defect's charge goes from +1 to 0. (+1/0) is shallow: no deeper state of its electron was found, and a hydrogen-like model with a calculated band mass of 0.46 free-electron masses binds it by under 0.01 eV. No negative state was found to be stable in the gap.", "Counting from the valence-band top, the study from r²SCAN+rVV10's energies, in the same gap, has (+1/0) shallow, under 0.01 eV from the conduction-band bottom by a hydrogen-like model.", "At a charge of +1, it has 1 Ga at 1.92 Å and 1 Ba at 2.73 Å, where N had 1 Ga at 1.89 Å and 1 Ba at 2.68 Å.", "In HSE06 some of the charge is in a band at a charge of 0, so that state is left out.", "At a charge of −1 the extra electrons spread widely from each of the search's usual starting structures that settled in PBEsol, whose conduction band lies too low. So three distorted starting structures were relaxed again at a k-point where that band lies 0.33 eV higher. None gave a settled structure with those electrons localised in the gap. A DX centre isn't ruled out.", "These further numbers aren't settled. A state at a charge of 0 isn't counted, since some of the charge is in a band. If it is counted, then by HSE06's own states, at +1 and 0, (+1/0) lies 0.08 eV inside the conduction band. The energy of so spread an electron depends on the cell. At its one k-point, the perfect crystal's lowest empty level lies 0.31 eV above the conduction-band bottom, and the electron gains up to 0.10 eV by exchange with itself.", "In r²SCAN+rVV10 the crystal's bands meet or nearly do, so its step to the valence-band top is rough.", "The remaining notes are on the crystal's structure and ground state.", "In r²SCAN+rVV10, a gap as narrow as this crystal's is often half the real one, or less."]}, "run_times": {"this_property": ["Our DFT code, r²SCAN single point, 2 runs (10 atoms): 8 s (36 k-points) and 14 s (144 k-points) on 4 vCPUs (AMD EPYC).", "Our DFT code, r²SCAN single point with band energies (10 atoms, 96 k-points, bands at 160 k-points): 14 s on 16 vCPUs (AMD EPYC).", "Our DFT code, r²SCAN single point with band energies, 2 runs (10 atoms, 96 k-points): 13 s (bands at 15 k-points) and 14 s (bands at 22 k-points) on 4 vCPUs (AMD EPYC).", "Our DFT code, HSE06 single point with band energies, 4 runs (10 atoms, 70 k-points): from 3.0 min (bands at 2 k-points) to 6.0 min (bands at 14 k-points) on 16 vCPUs (AMD EPYC), summing to 18 min.", "Our DFT code, r²SCAN single point with band energies (10 atoms, 72 k-points, bands at 4 k-points): 13 s on 4 vCPUs (AMD EPYC).", "Our DFT code, r²SCAN DFPT permittivity and Born charges with their ground state (10 atoms, 36 k-points): 2.1 min on 16 vCPUs (AMD EPYC).", "Our DFT code, r²SCAN DFPT Γ-point phonons with their ground state (10 atoms, 36 k-points): 7.4 min on 16 vCPUs (AMD EPYC).", "pydefect, finite-size charge corrections, 9 runs: 2 to 3 s each on 4 vCPUs (AMD EPYC), summing to 20 s.", "Its runs, timed or not, include those on the perfect crystal, and the semilocal search for the defect's structures."]}}